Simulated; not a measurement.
{"subject": "A step of wet etching: the Si–N bond of SiF₃–N(SiH₃)₂, attacked in water by H₃O⁺ (hydrolysis), with 3 further water molecules", "context": "The cluster is a free molecule that stands for one site of silicon nitride, with no lattice to hold it. The etchant is met in acid baths. Clusters and etchants are crossed systematically, so this needn't be a workable etch, and one step's rate isn't a film's etch rate.", "cluster_smiles": "F[Si:1](F)(F)[N:2]([SiH3])[SiH3]", "etchant_smiles": "[OH3+:3]", "numbered_atoms": "1 is the centre, 2 leaves it, and 3 or an atom like it attacks. Protons on N, O, S and halogens are free to move, so the names are of the starting forms.", "total_charge": 1, "method": {"search": "A learned potential (OrbMol-v2), with a correction for the solvent that we fitted to DFT, searched at random for the complexes, intermediates and saddles, with protons passing directly or by way of the other molecules. It kept only paths on which the named etchant breaks the named bond, though a water may bind the centre too, and which leave the cluster's other bonds whole. So an attack by another of the molecules, on another bond or on a capping group may be faster. Most of that search ran on a quicker network that we taught to copy the potential, which then refined the lowest. All structures are closed shells, so no path by way of radicals, or of the solid's own electrons and holes, was searched.", "structures_and_vibrations": "B3LYP-D4 in PySCF, in a C-PCM continuum of water with SMD's radii (but at least 2 Å for metals), then converged the lowest candidates, followed each saddle downhill to both its ends by relaxations in short steps, and gave the vibrations, by differences of its forces. Its basis is def2-SVP on H to F, and def2-TZVP on heavier atoms without the main groups' f functions, with diffuse functions on N, chalcogens and halogens. Every structure, vibration and energy here is from DFT or beyond. ", "energies": "Final energies are single points by PySCF, in the def2-TZVPD basis with density fitting, in SMD's continuum of water at 25 °C, with SMD18's radii for Br and I and at least 2 Å for each metal. Elements past Kr have def2's scalar-relativistic core potentials, and there is no other relativity, no spin–orbit coupling and no counterpoise correction. The second continuum is C-PCM, with 1.2 times the van der Waals radii (1.32 Å for H, and at least 2.4 Å for metals) and no surface tensions. The values in a vacuum are on the same structures. There most ions with two or more negative charges don't bind their last electrons, which only the basis holds in. CCSD(T) is a composite estimate of its basis limit in a vacuum, with ωB97M-V's solvation energy added: Hartree–Fock in quadruple zeta, MP2's correlation extrapolated from triple and quadruple zeta (both by PySCF), and Psi4's DLPNO-CCSD(T) less its local MP2 in triple zeta, with its normal cut-offs, but for a tight one on pairs and looser ones on triples. The bases are jun-cc-pV(n+d)Z for H, B to F and Al to Cl, cc-pwCVnZ for the d block, and aug-cc-pwCVnZ less its highest diffuse shell for the heavier p block, with core potentials from Cu on. The d block's outer cores and the heavier p block's d shells are correlated, and other cores are frozen. On 14 small reactions of ours, the local approximation was 0.014 eV (0.6% of their mean size) from canonical CCSD(T) on average, and at most 0.04 eV (3%), and bound every complex a little too weakly.", "charges_and_bond_orders": "Charges, Wiberg's bond orders (both in intrinsic atomic orbitals) and frontier levels are ωB97M-V's in SMD. Atoms are numbered by their lines in that point's own structure, and angles are in degrees.", "free_energies": "A free energy adds to each method's energy the zero-point and thermal terms of a rigid rotor and harmonic oscillator, with Grimme's free-rotor entropy for soft modes, at 1 mol/L. Each state is the lowest arrangement that was found for it, with no symmetry number or entropy of conformers, so values are for one bond. Changes of conformer and of hydrogen bonds, the moves of protons away from an intermediate's centre or within the reactants' and products' complexes, and a metal's uptake of water are all taken to be fast.", "barriers_and_rates": "The barrier is the largest rise in free energy along the path, from the separate reactants, their complex, or any intermediate that is reached before that rise's top. B3LYP-D4, with estimated thermal terms, judges which minima off the path are so reached. But where such a minimum seemed deep enough to raise the barrier, and its way in lay within about 30 kJ/mol of that top, ωB97M-V at 25 °C settles it for all methods. Every method's barrier is along the path that is lowest by ωB97M-V, which needn't be its own lowest. Rates are Eyring's, with no tunnelling or recrossing. The continuum is that of pure water at 25 °C at every temperature, which is a rough stand-in for a hot or concentrated bath, and its own entropy is counted in the energy. Bringing molecules together costs a gas's entropy here, so a barrier from the separate reactants probably grows too fast with temperature, by roughly 15 kJ/mol in 100 K, and these rates give no reliable activation energy."}, "known_errors": "These calculations missed their check against measurements, in every method. On 31 measured rates of molecules in water, ωB97M-V's barriers are 13 kJ/mol (17%) off on average, which is over a hundredfold in rate. It orders 49 of 53 clearly different pairs of molecules' rates rightly, but its differences are about as far off as the measured ones are large. Against 19 etch rates of Si, Ge and their compounds, each taken as one site's barrier, it's 27 kJ/mol (30%) off, and orders only 16 of 21 clear pairs rightly, so it doesn't predict selectivities. Its 22 activation energies are 30 kJ/mol (51%) too low on average. No molecule tested an oxidation, fluoride's attack on Si, or any bond of Si or Ge but Si–O, and nothing tested HfO₂, ZrO₂, a low-k film or any III–V compound but AlN. For Si–N bonds, ωB97M-V's barriers are 38 kJ/mol (40%) too low on average against six etch rates of silicon nitride, and they wrongly make it faster than silica in dilute HF. Water's own path also runs in such a bath, so a barrier above water's doesn't mean that this etchant slows the step. In our own tests, three new searches in place of the one, with an earlier and less thorough way of following them up, moved 102 barriers by 4 kJ/mol (6%) on average, 13 of them by over 10, and by at most 26. Converging and vibrating the structures again in a triple-zeta basis on every atom moved 21 smaller cases' barriers by 1.2 kJ/mol (1.4%) on average, and by at most 4. The forces leave out the grid's response. Adding it, on a finer grid, moved 34 structures' free energies by 0.3 kJ/mol on average (0.4% of a typical barrier), and by at most 3.", "separate_reactants": {"about": "The zero of every level is the cluster alone at 1 mol/L, and the etchant together with its waters at 1 mol/L, each in the continuum.", "cluster": {"centre": "Si2", "centre's_charge": 2.08, "centre's_neighbours": [{"atoms": "Si2–N5", "group": "N(Si)(Si), which leaves", "length_ang": 1.675, "bond_order": 0.83, "charge": -1.36, "hydrogen_bonds_accepted": 0}, {"atoms": "Si2–F1", "group": "F", "length_ang": 1.591, "bond_order": 0.66, "charge": -0.56, "hydrogen_bonds_accepted": 0, "angle_from_the_leaving_atom": 114}, {"atoms": "Si2–F3", "group": "F", "length_ang": 1.592, "bond_order": 0.65, "charge": -0.56, "hydrogen_bonds_accepted": 0, "angle_from_the_leaving_atom": 110}, {"atoms": "Si2–F4", "group": "F", "length_ang": 1.592, "bond_order": 0.66, "charge": -0.56, "hydrogen_bonds_accepted": 0, "angle_from_the_leaving_atom": 114}], "highest_filled_eV": -10.519, "lowest_empty_eV": 0.73}, "etchant_with_its_waters": {"molecules": "H₃O⁺ + 3 H₂O", "highest_filled_eV": -12.24, "imaginary_modes_counted_as_real_per_cm": ["30i"]}}, "mechanism": "associative: the centre takes a new group, and the bond breaks afterwards", "lowest_path_found": [{"point": "the reactants' complex", "molecules": "Si₃H₆NF₃ + H₃O⁺ + 3 H₂O", "free_energy_at_25_C_kJ_per_mol": {"ωB97M-V": 37.0, "PBE0-D3(BJ)": 36.7, "r²SCAN-D4": 36.4, "LC-ωPBE-D3(BJ)": 37.5, "CCSD(T)": 42.0, "ωB97M-V in C-PCM": 45.9}, "energy_without_thermal_terms_by_ωB97M-V_kJ_per_mol": -26.9, "centre": "Si2", "centre's_charge": 2.06, "centre's_neighbours": [{"atoms": "Si2–N5", "group": "N(Si)(Si), which leaves", "length_ang": 1.676, "bond_order": 0.84, "charge": -1.35, "hydrogen_bonds_accepted": 0}, {"atoms": "Si2–F1", "group": "F", "length_ang": 1.596, "bond_order": 0.64, "charge": -0.56, "hydrogen_bonds_accepted": 0, "angle_from_the_leaving_atom": 116}, {"atoms": "Si2–F3", "group": "F", "length_ang": 1.597, "bond_order": 0.65, "charge": -0.57, "hydrogen_bonds_accepted": 0, "angle_from_the_leaving_atom": 111}, {"atoms": "Si2–F4", "group": "F", "length_ang": 1.587, "bond_order": 0.66, "charge": -0.56, "hydrogen_bonds_accepted": 0, "angle_from_the_leaving_atom": 114}]}, {"point": "saddle 1", "what": "Between the two ends of its descents, Si2–O11 forms.", "unstable_mode_per_cm": "125i", "that_mode_mostly_changes": ["Si2–O11"], "free_energy_at_25_C_kJ_per_mol": {"ωB97M-V": 56.4, "PBE0-D3(BJ)": 61.1, "r²SCAN-D4": 58.1, "LC-ωPBE-D3(BJ)": 60.6, "CCSD(T)": 65.2, "ωB97M-V in C-PCM": 65.8}, "energy_without_thermal_terms_by_ωB97M-V_kJ_per_mol": -10.1, "centre": "Si2", "centre's_charge": 2.03, "centre's_neighbours": [{"atoms": "Si2–N5", "group": "N(Si)(Si), which leaves", "length_ang": 1.683, "bond_order": 0.82, "charge": -1.35, "hydrogen_bonds_accepted": 0}, {"atoms": "Si2–F1", "group": "F", "length_ang": 1.604, "bond_order": 0.63, "charge": -0.56, "hydrogen_bonds_accepted": 1, "angle_from_the_leaving_atom": 119}, {"atoms": "Si2–F3", "group": "F", "length_ang": 1.592, "bond_order": 0.66, "charge": -0.56, "hydrogen_bonds_accepted": 0, "angle_from_the_leaving_atom": 118}, {"atoms": "Si2–F4", "group": "F", "length_ang": 1.616, "bond_order": 0.61, "charge": -0.58, "hydrogen_bonds_accepted": 0, "angle_from_the_leaving_atom": 105}, {"atoms": "Si2–O11", "group": "OH₂", "length_ang": 2.518, "bond_order": 0.13, "charge": -0.74, "hydrogen_bonds_accepted": 0, "angle_from_the_leaving_atom": 81}], "other_imaginary_modes_counted_as_real_per_cm": ["16i"]}, {"point": "intermediate 1", "what": "an adduct", "molecules": "Si₃H₈NOF₃ + H₃O⁺ + 2 H₂O", "free_energy_at_25_C_kJ_per_mol": {"ωB97M-V": 54.3, "PBE0-D3(BJ)": 56.7, "r²SCAN-D4": 53.3, "LC-ωPBE-D3(BJ)": 54.5, "CCSD(T)": 65.7, "ωB97M-V in C-PCM": 72.2}, "energy_without_thermal_terms_by_ωB97M-V_kJ_per_mol": -24.2, "centre": "Si2", "centre's_charge": 1.99, "centre's_neighbours": [{"atoms": "Si2–N5", "group": "N(Si)(Si), which leaves", "length_ang": 1.712, "bond_order": 0.77, "charge": -1.34, "hydrogen_bonds_accepted": 0}, {"atoms": "Si2–F1", "group": "F", "length_ang": 1.635, "bond_order": 0.59, "charge": -0.57, "hydrogen_bonds_accepted": 1, "angle_from_the_leaving_atom": 121}, {"atoms": "Si2–F3", "group": "F", "length_ang": 1.62, "bond_order": 0.62, "charge": -0.58, "hydrogen_bonds_accepted": 0, "angle_from_the_leaving_atom": 123}, {"atoms": "Si2–F4", "group": "F", "length_ang": 1.665, "bond_order": 0.55, "charge": -0.61, "hydrogen_bonds_accepted": 0, "angle_from_the_leaving_atom": 97}, {"atoms": "Si2–O11", "group": "OH₂", "length_ang": 1.941, "bond_order": 0.37, "charge": -0.68, "hydrogen_bonds_accepted": 0, "angle_from_the_leaving_atom": 89}]}, {"point": "saddle 2", "what": "Between the two ends of its descents, H18 moves from O9 to O8 and H25 moves from O10 to O11.", "unstable_mode_per_cm": "125i", "that_mode_mostly_changes": ["O8–H18", "O9–H18"], "free_energy_at_25_C_kJ_per_mol": {"ωB97M-V": 57.9, "PBE0-D3(BJ)": 58.6, "r²SCAN-D4": 49.5, "LC-ωPBE-D3(BJ)": 57.9, "CCSD(T)": 70.5, "ωB97M-V in C-PCM": 82.1}, "energy_without_thermal_terms_by_ωB97M-V_kJ_per_mol": -9.5, "note": "By ωB97M-V, with the thermal terms, it lies under a neighbouring minimum, and so is no barrier from that side.", "centre": "Si2", "centre's_charge": 1.97, "centre's_neighbours": [{"atoms": "Si2–N5", "group": "N(Si)(Si), which leaves", "length_ang": 1.722, "bond_order": 0.78, "charge": -1.33, "hydrogen_bonds_accepted": 0}, {"atoms": "Si2–F1", "group": "F", "length_ang": 1.681, "bond_order": 0.52, "charge": -0.62, "hydrogen_bonds_accepted": 0, "angle_from_the_leaving_atom": 94}, {"atoms": "Si2–F3", "group": "F", "length_ang": 1.716, "bond_order": 0.47, "charge": -0.59, "hydrogen_bonds_accepted": 1, "angle_from_the_leaving_atom": 93}, {"atoms": "Si2–F4", "group": "F", "length_ang": 1.643, "bond_order": 0.59, "charge": -0.57, "hydrogen_bonds_accepted": 1, "angle_from_the_leaving_atom": 121}, {"atoms": "Si2–O10", "group": "OH₂", "length_ang": 1.735, "bond_order": 0.56, "charge": -0.72, "hydrogen_bonds_accepted": 0, "angle_from_the_leaving_atom": 124}], "other_changing_bonds": [{"atoms": "O8–H18", "length_ang": 1.276, "bond_order": 0.36}, {"atoms": "O9–H18", "length_ang": 1.152, "bond_order": 0.47}, {"atoms": "O10–H25", "length_ang": 1.114, "bond_order": 0.5}, {"atoms": "O11–H25", "length_ang": 1.321, "bond_order": 0.32}]}, {"point": "intermediate 2", "what": "an adduct", "molecules": "Si₃H₇NOF₃⁻ + 2 H₃O⁺ + H₂O", "free_energy_at_25_C_kJ_per_mol": {"ωB97M-V": 58.4, "PBE0-D3(BJ)": 60.0, "r²SCAN-D4": 53.7, "LC-ωPBE-D3(BJ)": 58.7, "CCSD(T)": 71.5, "ωB97M-V in C-PCM": 83.6}, "energy_without_thermal_terms_by_ωB97M-V_kJ_per_mol": -20.4, "centre": "Si2", "centre's_charge": 1.96, "centre's_neighbours": [{"atoms": "Si2–N5", "group": "N(Si)(Si), which leaves", "length_ang": 1.731, "bond_order": 0.74, "charge": -1.34, "hydrogen_bonds_accepted": 0}, {"atoms": "Si2–F1", "group": "F", "length_ang": 1.693, "bond_order": 0.51, "charge": -0.62, "hydrogen_bonds_accepted": 0, "angle_from_the_leaving_atom": 94}, {"atoms": "Si2–F3", "group": "F", "length_ang": 1.758, "bond_order": 0.43, "charge": -0.57, "hydrogen_bonds_accepted": 1, "angle_from_the_leaving_atom": 91}, {"atoms": "Si2–F4", "group": "F", "length_ang": 1.636, "bond_order": 0.6, "charge": -0.59, "hydrogen_bonds_accepted": 0, "angle_from_the_leaving_atom": 121}, {"atoms": "Si2–O10", "group": "OH", "length_ang": 1.692, "bond_order": 0.64, "charge": -0.82, "hydrogen_bonds_accepted": 1, "angle_from_the_leaving_atom": 123}]}, {"point": "saddle 3", "what": "Between the two ends of its descents, H18 moves from O8 to N5.", "unstable_mode_per_cm": "891i", "that_mode_mostly_changes": ["N5–H18", "O8–H18"], "free_energy_at_25_C_kJ_per_mol": {"ωB97M-V": 70.7, "PBE0-D3(BJ)": 66.2, "r²SCAN-D4": 58.8, "LC-ωPBE-D3(BJ)": 65.4, "CCSD(T)": 84.6, "ωB97M-V in C-PCM": 87.1}, "energy_without_thermal_terms_by_ωB97M-V_kJ_per_mol": -2.2, "centre": "Si2", "centre's_charge": 1.98, "centre's_neighbours": [{"atoms": "Si2–N5", "group": "N(Si)(Si), which leaves", "length_ang": 1.805, "bond_order": 0.61, "charge": -1.24, "hydrogen_bonds_accepted": 1}, {"atoms": "Si2–F1", "group": "F", "length_ang": 1.69, "bond_order": 0.5, "charge": -0.63, "hydrogen_bonds_accepted": 0, "angle_from_the_leaving_atom": 90}, {"atoms": "Si2–F3", "group": "F", "length_ang": 1.696, "bond_order": 0.51, "charge": -0.62, "hydrogen_bonds_accepted": 0, "angle_from_the_leaving_atom": 91}, {"atoms": "Si2–F4", "group": "F", "length_ang": 1.631, "bond_order": 0.61, "charge": -0.59, "hydrogen_bonds_accepted": 0, "angle_from_the_leaving_atom": 119}, {"atoms": "Si2–O11", "group": "OH", "length_ang": 1.682, "bond_order": 0.67, "charge": -0.82, "hydrogen_bonds_accepted": 1, "angle_from_the_leaving_atom": 121}], "other_changing_bonds": [{"atoms": "N5–H18", "length_ang": 1.361, "bond_order": 0.37}, {"atoms": "O8–H18", "length_ang": 1.18, "bond_order": 0.46}]}, {"point": "intermediate 3", "what": "an adduct", "molecules": "Si₃H₈NOF₃ + H₃O⁺ + 2 H₂O", "free_energy_at_25_C_kJ_per_mol": {"ωB97M-V": 31.2, "PBE0-D3(BJ)": 33.1, "r²SCAN-D4": 30.4, "LC-ωPBE-D3(BJ)": 28.7, "CCSD(T)": 39.6, "ωB97M-V in C-PCM": 45.5}, "energy_without_thermal_terms_by_ωB97M-V_kJ_per_mol": -46.5, "centre": "Si2", "centre's_charge": 2.01, "centre's_neighbours": [{"atoms": "Si2–N5", "group": "NH(Si)(Si), which leaves", "length_ang": 1.971, "bond_order": 0.45, "charge": -1.1, "hydrogen_bonds_accepted": 0}, {"atoms": "Si2–F1", "group": "F", "length_ang": 1.627, "bond_order": 0.59, "charge": -0.58, "hydrogen_bonds_accepted": 0, "angle_from_the_leaving_atom": 88}, {"atoms": "Si2–F3", "group": "F", "length_ang": 1.664, "bond_order": 0.57, "charge": -0.62, "hydrogen_bonds_accepted": 0, "angle_from_the_leaving_atom": 177}, {"atoms": "Si2–F4", "group": "F", "length_ang": 1.629, "bond_order": 0.59, "charge": -0.58, "hydrogen_bonds_accepted": 0, "angle_from_the_leaving_atom": 87}, {"atoms": "Si2–O11", "group": "OH", "length_ang": 1.66, "bond_order": 0.7, "charge": -0.86, "hydrogen_bonds_accepted": 1, "angle_from_the_leaving_atom": 89}]}, {"point": "saddle 4", "what": "Between the two ends of its descents, Si2–N5 breaks.", "unstable_mode_per_cm": "93i", "that_mode_mostly_changes": ["Si2–N5"], "free_energy_at_25_C_kJ_per_mol": {"ωB97M-V": 38.5, "PBE0-D3(BJ)": 39.9, "r²SCAN-D4": 31.6, "LC-ωPBE-D3(BJ)": 42.7, "CCSD(T)": 47.8, "ωB97M-V in C-PCM": 49.1}, "energy_without_thermal_terms_by_ωB97M-V_kJ_per_mol": -27.8, "centre": "Si2", "centre's_charge": 2.08, "centre's_neighbours": [{"atoms": "Si2–N5", "group": "NH(Si)(Si), which leaves", "length_ang": 2.548, "bond_order": 0.16, "charge": -1.15, "hydrogen_bonds_accepted": 0}, {"atoms": "Si2–F1", "group": "F", "length_ang": 1.594, "bond_order": 0.65, "charge": -0.57, "hydrogen_bonds_accepted": 0, "angle_from_the_leaving_atom": 77}, {"atoms": "Si2–F3", "group": "F", "length_ang": 1.594, "bond_order": 0.64, "charge": -0.56, "hydrogen_bonds_accepted": 0, "angle_from_the_leaving_atom": 79}, {"atoms": "Si2–F4", "group": "F", "length_ang": 1.616, "bond_order": 0.62, "charge": -0.59, "hydrogen_bonds_accepted": 0, "angle_from_the_leaving_atom": 175}, {"atoms": "Si2–O10", "group": "OH", "length_ang": 1.613, "bond_order": 0.77, "charge": -0.88, "hydrogen_bonds_accepted": 1, "angle_from_the_leaving_atom": 81}], "other_imaginary_modes_counted_as_real_per_cm": ["22i"]}, {"point": "the products' complex", "molecules": "SiHOF₃ + Si₂H₈N⁺ + 3 H₂O", "free_energy_at_25_C_kJ_per_mol": {"ωB97M-V": 6.6, "PBE0-D3(BJ)": 4.2, "r²SCAN-D4": 2.7, "LC-ωPBE-D3(BJ)": 7.9, "CCSD(T)": 5.9, "ωB97M-V in C-PCM": 6.8}, "energy_without_thermal_terms_by_ωB97M-V_kJ_per_mol": -59.5, "centre": "Si2", "centre's_charge": 2.12, "centre's_neighbours": [{"atoms": "Si2–N5", "group": "NH₂(Si)(Si), which leaves", "length_ang": 4.289, "bond_order": 0, "charge": -0.96, "hydrogen_bonds_accepted": 0}, {"atoms": "Si2–F1", "group": "F", "length_ang": 1.593, "bond_order": 0.64, "charge": -0.57, "hydrogen_bonds_accepted": 0}, {"atoms": "Si2–F3", "group": "F", "length_ang": 1.587, "bond_order": 0.66, "charge": -0.57, "hydrogen_bonds_accepted": 0}, {"atoms": "Si2–F4", "group": "F", "length_ang": 1.592, "bond_order": 0.65, "charge": -0.57, "hydrogen_bonds_accepted": 0}, {"atoms": "Si2–O11", "group": "OH", "length_ang": 1.581, "bond_order": 0.88, "charge": -0.94, "hydrogen_bonds_accepted": 0}]}], "barrier": {"at_25_C_kJ_per_mol": {"ωB97M-V": 70.7, "PBE0-D3(BJ)": 66.2, "r²SCAN-D4": 58.8, "LC-ωPBE-D3(BJ)": 65.4, "CCSD(T)": 84.6, "ωB97M-V in C-PCM": 87.1}, "range_over_the_methods_kJ_per_mol": 28.3, "that_range_as_percent_of_ωB97M-V's_barrier": 40, "by_ωB97M-V_it_runs": "from the separate reactants to saddle 3", "its_parts_by_ωB97M-V_kJ_per_mol": {"energy_in_a_vacuum": 76.0, "the_continuum": -78.2, "zero_point_energy": 7.7, "thermal_enthalpy": -8.5, "minus_T_times_entropy": 73.8}, "the_same_rise_by_the_structures'_B3LYP-D4_kJ_per_mol": 68.4}, "rates": [{"celsius": 25, "barrier_by_ωB97M-V_kJ_per_mol": 70.7, "log10_of_the_rate_per_second_with_1_mol_per_L_of_etchant": {"ωB97M-V": 0.4, "PBE0-D3(BJ)": 1.2, "r²SCAN-D4": 2.5, "LC-ωPBE-D3(BJ)": 1.3, "CCSD(T)": -2.0, "ωB97M-V in C-PCM": -2.5}, "log10_of_the_dilute_rate_constant_from_the_separate_reactants_by_ωB97M-V_L_per_mol_s": 0.4}, {"celsius": 80, "barrier_by_ωB97M-V_kJ_per_mol": 83.7, "log10_of_the_rate_per_second_with_1_mol_per_L_of_etchant": {"ωB97M-V": 0.5, "PBE0-D3(BJ)": 1.1, "r²SCAN-D4": 2.3, "LC-ωPBE-D3(BJ)": 1.3, "CCSD(T)": -1.6, "ωB97M-V in C-PCM": -1.9}}, {"celsius": 160, "barrier_by_ωB97M-V_kJ_per_mol": 102.5, "log10_of_the_rate_per_second_with_1_mol_per_L_of_etchant": {"ωB97M-V": 0.6, "PBE0-D3(BJ)": 1.1, "r²SCAN-D4": 2.0, "LC-ωPBE-D3(BJ)": 1.2, "CCSD(T)": -1.1, "ωB97M-V in C-PCM": -1.4}}], "another_path": {"mechanism": "associative: the centre takes a new group, and the bond breaks afterwards", "points": ["the reactants' complex", "saddle 1", "intermediate 1", {"point": "saddle 5", "what": "Between the two ends of its descents, H18 moves from O8 to N5.", "unstable_mode_per_cm": "948i", "that_mode_mostly_changes": ["N5–H18", "O8–H18"], "free_energy_at_25_C_kJ_per_mol": {"ωB97M-V": 72.3, "PBE0-D3(BJ)": 68.7, "r²SCAN-D4": 60.7, "LC-ωPBE-D3(BJ)": 66.9, "CCSD(T)": 84.5, "ωB97M-V in C-PCM": 84.4}, "energy_without_thermal_terms_by_ωB97M-V_kJ_per_mol": 6.5, "centre": "Si2", "centre's_charge": 1.99, "centre's_neighbours": [{"atoms": "Si2–N5", "group": "N(Si)(Si), which leaves", "length_ang": 1.794, "bond_order": 0.63, "charge": -1.25, "hydrogen_bonds_accepted": 1}, {"atoms": "Si2–F1", "group": "F", "length_ang": 1.679, "bond_order": 0.52, "charge": -0.62, "hydrogen_bonds_accepted": 0, "angle_from_the_leaving_atom": 91}, {"atoms": "Si2–F3", "group": "F", "length_ang": 1.675, "bond_order": 0.53, "charge": -0.61, "hydrogen_bonds_accepted": 0, "angle_from_the_leaving_atom": 93}, {"atoms": "Si2–F4", "group": "F", "length_ang": 1.625, "bond_order": 0.63, "charge": -0.58, "hydrogen_bonds_accepted": 0, "angle_from_the_leaving_atom": 122}, {"atoms": "Si2–O11", "group": "OH₂", "length_ang": 1.726, "bond_order": 0.57, "charge": -0.71, "hydrogen_bonds_accepted": 0, "angle_from_the_leaving_atom": 115}], "other_changing_bonds": [{"atoms": "N5–H18", "length_ang": 1.362, "bond_order": 0.37}, {"atoms": "O8–H18", "length_ang": 1.187, "bond_order": 0.45}], "other_imaginary_modes_counted_as_real_per_cm": ["34i"]}, {"point": "intermediate 4", "what": "an adduct", "molecules": "Si₃H₉NOF₃⁺ + 3 H₂O", "free_energy_at_25_C_kJ_per_mol": {"ωB97M-V": 54.7, "PBE0-D3(BJ)": 55.8, "r²SCAN-D4": 50.6, "LC-ωPBE-D3(BJ)": 51.4, "CCSD(T)": 63.1, "ωB97M-V in C-PCM": 59.9}, "energy_without_thermal_terms_by_ωB97M-V_kJ_per_mol": -14.0, "centre": "Si2", "centre's_charge": 2.01, "centre's_neighbours": [{"atoms": "Si2–N5", "group": "NH(Si)(Si), which leaves", "length_ang": 1.841, "bond_order": 0.56, "charge": -1.13, "hydrogen_bonds_accepted": 0}, {"atoms": "Si2–F1", "group": "F", "length_ang": 1.668, "bond_order": 0.53, "charge": -0.62, "hydrogen_bonds_accepted": 0, "angle_from_the_leaving_atom": 89}, {"atoms": "Si2–F3", "group": "F", "length_ang": 1.668, "bond_order": 0.53, "charge": -0.61, "hydrogen_bonds_accepted": 0, "angle_from_the_leaving_atom": 91}, {"atoms": "Si2–F4", "group": "F", "length_ang": 1.62, "bond_order": 0.64, "charge": -0.57, "hydrogen_bonds_accepted": 0, "angle_from_the_leaving_atom": 122}, {"atoms": "Si2–O11", "group": "OH₂", "length_ang": 1.702, "bond_order": 0.61, "charge": -0.73, "hydrogen_bonds_accepted": 0, "angle_from_the_leaving_atom": 114}], "imaginary_modes_counted_as_real_per_cm": ["39i"]}, {"point": "saddle 6", "what": "Between the two ends of its descents, H20 moves from O8 to O10.", "unstable_mode_per_cm": "486i", "that_mode_mostly_changes": ["O8–H20", "O10–H20"], "free_energy_at_25_C_kJ_per_mol": {"ωB97M-V": 43.7, "PBE0-D3(BJ)": 43.7, "r²SCAN-D4": 37.4, "LC-ωPBE-D3(BJ)": 40.1, "CCSD(T)": 52.0, "ωB97M-V in C-PCM": 48.1}, "energy_without_thermal_terms_by_ωB97M-V_kJ_per_mol": -16.1, "note": "By ωB97M-V, with the thermal terms, it lies under a neighbouring minimum, and so is no barrier from that side.", "centre": "Si2", "centre's_charge": 2.01, "centre's_neighbours": [{"atoms": "Si2–N5", "group": "NH(Si)(Si), which leaves", "length_ang": 1.973, "bond_order": 0.46, "charge": -1.09, "hydrogen_bonds_accepted": 0}, {"atoms": "Si2–F1", "group": "F", "length_ang": 1.618, "bond_order": 0.62, "charge": -0.58, "hydrogen_bonds_accepted": 0, "angle_from_the_leaving_atom": 87}, {"atoms": "Si2–F3", "group": "F", "length_ang": 1.622, "bond_order": 0.6, "charge": -0.58, "hydrogen_bonds_accepted": 0, "angle_from_the_leaving_atom": 88}, {"atoms": "Si2–F4", "group": "F", "length_ang": 1.624, "bond_order": 0.59, "charge": -0.58, "hydrogen_bonds_accepted": 0, "angle_from_the_leaving_atom": 86}, {"atoms": "Si2–O8", "group": "OH", "length_ang": 1.717, "bond_order": 0.61, "charge": -0.79, "hydrogen_bonds_accepted": 1, "angle_from_the_leaving_atom": 176}], "other_changing_bonds": [{"atoms": "O8–H20", "length_ang": 1.218, "bond_order": 0.4}, {"atoms": "O10–H20", "length_ang": 1.194, "bond_order": 0.43}]}, "intermediate 3", "saddle 4", "the products' complex"], "barrier_at_25_C_kJ_per_mol": {"ωB97M-V": 72.3, "PBE0-D3(BJ)": 68.7, "r²SCAN-D4": 60.7, "LC-ωPBE-D3(BJ)": 66.9, "CCSD(T)": 84.5, "ωB97M-V in C-PCM": 84.4}}, "net_reaction": {"about": "That bond's reaction with the neutral reagent, between separate molecules in the continuum with no explicit water, each at 1 mol/L but for water, which is pure. Against eight measured equilibria, ωB97M-V's net reactions are 28 kJ/mol (109%) too favourable for the four in which HF replaces a borate's OH, and 6 (47%) off on average for the rest.", "smiles": "F[Si](F)(F)N([SiH3])[SiH3] + O >> O[Si](F)(F)F + [SiH3]N[SiH3]", "free_energy_at_25_C_kJ_per_mol": {"ωB97M-V": -38.2, "PBE0-D3(BJ)": -36.5, "r²SCAN-D4": -42.2, "LC-ωPBE-D3(BJ)": -33.6, "CCSD(T)": -39.1, "ωB97M-V in C-PCM": -42.2}, "energy_without_thermal_terms_by_ωB97M-V_kJ_per_mol": -18.8}, "other_saddles_or_held_points": {"about": "These are the structures' own B3LYP-D4 energies, with no thermal terms, above the reactants' complex. None is on the paths above.", "list": [{"between": ["an adduct", "an adduct"], "is_a_saddle": true, "energy_kJ_per_mol": -4.5, "changing_bonds_ang": ["O–H 1.27", "O–H 1.15"]}, {"between": ["the products' complex", "an adduct"], "is_a_saddle": true, "energy_kJ_per_mol": 9.1, "changing_bonds_ang": ["Si–N 2.83", "O–H 1.46", "O–H 1.05"]}, {"between": ["intermediate 3", "an adduct"], "is_a_saddle": true, "energy_kJ_per_mol": 10.2, "changing_bonds_ang": ["Si–O 2.82", "O–H 1.36", "O–H 1.09"]}, {"between": ["intermediate 3", "an adduct"], "is_a_saddle": true, "energy_kJ_per_mol": 16.8, "changing_bonds_ang": ["Si–O 2.93", "O–H 1.46", "O–H 1.05"]}, {"between": ["the reactants' complex", "intermediate 2"], "is_a_saddle": true, "energy_kJ_per_mol": 30.1, "changing_bonds_ang": ["Si–O 1.89", "O–H 1.21", "O–H 1.21"]}]}, "starts_in_the_search": 10103, "series": ["Si–N(SiH₃)₂, with NH₂ or F on the centre, in which what changes is the number of F groups on the centre", "SiF₃ bound to N, in which what changes is the group that leaves", "SiF₃ bound to SiH₃ through a bridge, in which what changes is the bridge", "SiF₃–N(SiH₃)₂ with each etchant"], "structures_ang": {"the separate cluster": ["F -1.927 -1.935 0.408", "Si -1.650 -0.385 0.175", "F -2.467 0.034 -1.125", "F -2.358 0.335 1.406", "N -0.030 0.000 -0.006", "Si 1.137 -0.373 1.275", "Si 0.601 0.782 -1.466", "H 1.771 0.876 1.752", "H 2.174 -1.291 0.753", "H 0.373 -1.018 2.368", "H 2.046 0.982 -1.212", "H 0.401 -0.089 -2.646", "H -0.073 2.082 -1.682"], "the reactants' complex": ["F 0.940 -2.223 0.772", "Si -0.518 -1.911 1.340", "F -1.302 -3.280 1.090", "F -0.370 -1.774 2.914", "N -1.318 -0.626 0.621", "Si -1.624 0.937 1.399", "Si -1.988 -0.793 -1.013", "O 1.841 -1.322 -1.929", "O 1.527 0.428 1.890", "O 2.021 0.882 -0.615", "O 0.479 2.681 -1.616", "H -1.555 0.781 2.866", "H -2.989 1.340 0.982", "H -0.667 1.962 0.937", "H -1.745 0.477 -1.734", "H -3.443 -1.057 -0.952", "H -1.289 -1.918 -1.675", "H 1.807 0.717 0.367", "H 1.573 -2.020 -1.308", "H 1.150 -1.315 -2.611", "H 1.543 1.242 2.419", "H 2.230 -0.126 2.267", "H 1.914 0.007 -1.137", "H 1.381 1.580 -1.002", "H -0.414 2.346 -1.801", "H 0.816 2.986 -2.474"], "saddle 1": ["F -1.334 -1.564 1.078", "Si -0.316 -0.725 1.991", "F 0.567 -1.708 2.879", "F -1.363 -0.163 3.086", "N 0.426 0.642 1.348", "Si -0.458 2.172 1.276", "Si 2.119 0.728 0.849", "O 0.783 -1.405 -2.381", "O -0.732 0.631 -2.019", "O -2.855 -0.215 -0.996", "O 1.207 -1.857 0.335", "H 0.055 2.935 0.117", "H -1.899 1.884 1.098", "H -0.258 2.966 2.511", "H 2.513 2.132 1.151", "H 2.973 -0.168 1.654", "H 2.312 0.524 -0.601", "H 1.611 -1.182 -2.839", "H 0.370 -2.104 -2.916", "H -0.125 -0.179 -2.201", "H -1.636 0.291 -1.592", "H -0.934 1.056 -2.872", "H -3.353 0.509 -0.580", "H -2.598 -0.802 -0.262", "H 1.087 -1.829 -0.638", "H 1.837 -2.567 0.525"], "intermediate 1": ["F -1.260 -1.623 0.777", "Si -0.106 -0.886 1.671", "F 0.602 -1.820 2.788", "F -1.239 -0.309 2.746", "N 0.519 0.639 1.210", "Si -0.491 2.067 1.396", "Si 2.189 0.887 0.727", "O 0.718 -1.479 -2.116", "O -0.730 0.676 -2.100", "O -2.840 -0.085 -1.018", "O 1.161 -1.732 0.469", "H 0.024 3.097 0.463", "H -1.894 1.766 1.037", "H -0.443 2.618 2.773", "H 2.496 2.315 0.987", "H 3.106 0.057 1.539", "H 2.418 0.618 -0.712", "H 1.553 -1.398 -2.610", "H 0.243 -2.224 -2.525", "H -0.139 -0.151 -2.162", "H -1.650 0.384 -1.649", "H -0.911 0.985 -3.006", "H -3.258 0.643 -0.527", "H -2.539 -0.713 -0.334", "H 0.989 -1.707 -0.522", "H 1.484 -2.620 0.698"], "saddle 2": ["F 1.566 -1.981 0.408", "Si 0.708 -0.566 0.110", "F -0.357 0.758 -0.130", "F 0.857 -0.125 1.686", "N 1.807 0.003 -1.088", "Si 3.290 -0.894 -1.381", "Si 1.442 1.460 -1.999", "O -1.414 0.189 3.319", "O -2.458 1.214 1.389", "O -0.671 -1.565 -0.224", "O -3.015 -0.990 -0.537", "H 4.101 -1.040 -0.149", "H 4.089 -0.122 -2.362", "H 3.032 -2.235 -1.958", "H 2.535 1.655 -2.981", "H 0.172 1.338 -2.755", "H 1.383 2.665 -1.138", "H -2.009 0.771 2.352", "H -0.502 0.031 3.000", "H -1.337 0.782 4.088", "H -2.768 2.125 1.539", "H -3.199 -0.667 -1.436", "H -1.703 1.249 0.747", "H -0.571 -2.531 -0.173", "H -1.732 -1.268 -0.389", "H -3.246 -0.255 0.063"], "intermediate 2": ["F 2.090 -1.756 -1.161", "Si 1.150 -0.453 -0.627", "F 0.083 0.872 -0.182", "F 1.490 0.369 -1.999", "N 2.093 -0.208 0.804", "Si 3.647 -1.004 0.945", "Si 1.480 0.780 2.113", "O -2.431 -1.036 0.446", "O -1.663 2.022 -1.608", "O -0.243 -1.414 -0.654", "O -3.733 0.587 -1.163", "H 3.534 -2.464 1.184", "H 4.348 -0.410 2.111", "H 4.493 -0.774 -0.250", "H 2.347 0.543 3.293", "H 1.515 2.233 1.814", "H 0.098 0.397 2.490", "H -2.287 -0.590 1.301", "H -2.981 -0.418 -0.135", "H -1.484 -1.183 -0.019", "H -1.402 2.001 -2.549", "H -2.527 1.472 -1.494", "H -0.935 1.573 -1.066", "H -0.106 -2.346 -0.886", "H -4.474 1.080 -0.768", "H -4.101 0.128 -1.939"], "saddle 3": ["F -1.217 -0.250 1.229", "Si -1.011 1.257 0.493", "F -0.790 2.783 -0.211", "F -2.534 1.672 0.904", "N -0.740 0.438 -1.092", "Si -1.817 -0.981 -1.366", "Si -0.468 1.494 -2.524", "O 1.548 -0.624 -0.787", "O 1.402 -0.117 3.021", "O 1.632 -2.116 1.401", "O 0.272 1.543 1.542", "H -3.138 -0.750 -0.749", "H -1.173 -2.200 -0.836", "H -1.981 -1.103 -2.832", "H 0.731 2.327 -2.311", "H -1.669 2.296 -2.830", "H -0.202 0.570 -3.651", "H 0.473 -0.156 -0.922", "H 1.782 -1.155 -1.569", "H 1.581 -1.236 0.011", "H 1.500 -0.959 2.452", "H 0.838 -0.333 3.787", "H 0.898 -2.752 1.456", "H 2.445 -2.640 1.502", "H 0.732 2.393 1.452", "H 0.906 0.598 2.429"], "intermediate 3": ["F 0.554 -3.028 -0.398", "Si 1.501 -1.709 -0.291", "F 2.733 -2.460 -1.119", "F 2.430 -1.554 1.038", "N 0.064 -0.863 0.761", "Si 0.599 0.612 1.689", "Si -0.855 -2.026 1.825", "O -2.342 0.128 -0.690", "O 0.126 3.502 -0.943", "O -0.473 1.283 -2.051", "O 1.357 -0.483 -1.401", "H 1.057 0.138 3.009", "H -0.591 1.476 1.818", "H 1.672 1.285 0.936", "H -1.833 -2.743 0.991", "H 0.127 -2.917 2.468", "H -1.541 -1.193 2.838", "H -2.924 0.678 -0.141", "H -0.658 -0.540 0.090", "H -2.930 -0.470 -1.180", "H 0.992 3.459 -0.503", "H 0.201 4.234 -1.577", "H -0.222 2.184 -1.614", "H -1.293 0.915 -1.574", "H 1.986 -0.532 -2.140", "H 0.262 0.626 -1.840"], "saddle 4": ["F -1.097 2.544 -1.440", "Si -0.713 1.885 -0.040", "F -1.958 1.762 0.948", "F 0.052 3.139 0.633", "N -2.066 0.042 -1.168", "Si -1.009 -0.800 -2.305", "Si -2.985 -0.889 0.021", "O 0.747 -1.561 1.361", "O 3.053 -1.002 1.901", "O 0.388 0.707 0.001", "O 2.932 1.262 0.402", "H -0.290 -1.846 -1.547", "H -1.812 -1.445 -3.375", "H -0.066 0.153 -2.926", "H -2.113 -1.186 1.178", "H -4.161 -0.093 0.433", "H -3.440 -2.178 -0.562", "H 0.195 -1.611 2.162", "H -2.697 0.674 -1.673", "H 1.816 -1.359 1.646", "H 3.684 -1.652 1.549", "H 3.177 -0.173 1.369", "H 0.452 -0.756 0.848", "H 1.351 0.976 0.133", "H 3.457 1.309 -0.414", "H 3.102 2.098 0.867"], "the products' complex": ["F 1.705 0.551 1.723", "Si 2.408 -0.879 1.737", "F 3.653 -0.764 2.715", "F 3.008 -1.062 0.274", "N -0.520 0.906 -0.839", "Si -2.051 1.186 -1.802", "Si 0.789 2.186 -0.935", "O 0.287 -1.705 -1.503", "O -1.544 0.338 1.729", "O -0.794 -2.245 1.016", "O 1.452 -2.052 2.193", "H -2.988 0.123 -1.396", "H -1.658 1.096 -3.220", "H -2.519 2.535 -1.430", "H 2.079 1.481 -0.987", "H 0.514 2.930 -2.181", "H 0.622 3.032 0.258", "H 1.244 -1.872 -1.518", "H -0.050 -2.062 -2.340", "H -0.134 -0.032 -1.126", "H -2.459 0.618 1.890", "H -1.041 0.638 2.504", "H -1.198 -1.382 1.259", "H -0.528 -2.142 0.074", "H 0.530 -2.183 1.742", "H -0.808 0.762 0.163"], "saddle 5": ["F 0.142 2.151 -0.086", "Si -0.956 1.030 0.510", "F -1.999 -0.060 1.239", "F -2.057 2.209 0.707", "N -0.842 0.073 -1.003", "Si -1.619 -1.553 -1.012", "Si -1.097 1.042 -2.505", "O 1.607 -0.621 -1.058", "O -0.051 -1.370 3.199", "O 2.694 0.743 0.972", "O 0.206 0.622 1.720", "H -1.194 -2.179 -2.285", "H -3.091 -1.440 -0.981", "H -1.089 -2.339 0.120", "H 0.220 1.413 -3.062", "H -1.901 2.238 -2.185", "H -1.833 0.172 -3.448", "H 0.479 -0.251 -1.055", "H 2.143 -0.129 -0.370", "H 2.024 -0.459 -1.923", "H 0.789 -1.590 3.636", "H -0.276 -2.155 2.670", "H 3.090 1.608 0.770", "H 3.332 0.284 1.544", "H 1.189 0.783 1.536", "H 0.088 -0.223 2.348"], "intermediate 4": ["F 0.257 2.081 -0.156", "Si -0.873 1.046 0.504", "F -1.984 0.002 1.183", "F -1.903 2.280 0.708", "N -0.839 0.061 -1.051", "Si -1.623 -1.597 -0.999", "Si -1.243 1.039 -2.559", "O 1.814 -0.639 -1.194", "O -0.122 -1.354 3.204", "O 2.743 0.756 1.125", "O 0.269 0.557 1.668", "H -1.199 -2.233 -2.263", "H -3.083 -1.412 -0.964", "H -1.075 -2.320 0.161", "H 0.039 1.441 -3.162", "H -2.062 2.184 -2.127", "H -2.009 0.126 -3.429", "H 0.205 -0.154 -1.166", "H 2.301 -0.172 -0.482", "H 2.249 -0.373 -2.019", "H 0.682 -1.582 3.700", "H -0.346 -2.151 2.694", "H 3.092 1.658 1.026", "H 3.332 0.313 1.758", "H 1.278 0.705 1.510", "H 0.100 -0.262 2.329"], "saddle 6": ["F 0.947 1.473 1.528", "Si 0.306 0.414 0.487", "F 1.170 0.153 -0.860", "F -1.191 -0.210 0.582", "N -0.536 1.950 -0.422", "Si -0.873 1.652 -2.196", "Si -2.003 2.591 0.461", "O 0.930 -0.940 1.338", "O 3.448 -0.943 2.079", "O 0.209 -3.175 0.789", "O -0.807 -2.943 -1.614", "H -1.346 0.260 -2.315", "H 0.371 1.911 -2.940", "H -1.936 2.606 -2.579", "H -3.161 1.847 -0.069", "H -2.089 4.029 0.141", "H -1.801 2.360 1.903", "H 1.897 -0.927 1.616", "H 0.177 2.694 -0.388", "H 0.564 -2.073 1.083", "H 4.037 -0.612 1.381", "H 3.605 -0.352 2.834", "H -0.496 -3.461 1.395", "H -0.200 -3.122 -0.136", "H -1.064 -2.024 -1.795", "H -0.157 -3.159 -2.303"]}, "run_times": ["search by a learned potential (OrbMol-v2) plus a model of solvation (26 atoms): 942 s on 32 vCPUs (AMD EPYC).", "convergence of saddles, with the descents to their ends, by B3LYP-D4 in C-PCM water, in PySCF, 12 runs (26 atoms): 310 to 816 s each on 8 vCPUs (AMD EPYC, Intel Xeon).", "relaxation of the lowest candidates by B3LYP-D4 in C-PCM water, in PySCF, 8 runs (26 atoms): 54 to 871 s each on 8 vCPUs (AMD EPYC, Intel Xeon).", "vibrations by B3LYP-D4 in C-PCM water, in PySCF, 13 runs (13 to 26 atoms): 154 to 1,157 s each on 16 vCPUs (AMD EPYC, Intel Xeon).", "search by a learned potential (OrbMol-v2) plus a model of solvation, 2 runs (13 atoms): 105 to 310 s each on 16 vCPUs (AMD EPYC).", "relaxation of the lowest candidates by B3LYP-D4 in C-PCM water, in PySCF, 5 runs (3 to 13 atoms): 16 to 225 s each on 4 vCPUs (AMD EPYC).", "vibrations by B3LYP-D4 in C-PCM water, in PySCF, 4 runs (3 to 13 atoms): 7 to 149 s each on 4 vCPUs (AMD EPYC, Intel Xeon).", "search by a learned potential (OrbMol-v2) plus a model of solvation, 3 runs (3 to 10 atoms): 10 to 133 s each on 4 vCPUs (AMD EPYC).", "def2-TZVPD single points in PySCF, in four functionals in SMD water, and in ωB97M-V also in C-PCM and a vacuum, 17 runs (3 to 26 atoms): 18 to 1,348 s each on 4 vCPUs (AMD EPYC, Intel Xeon)."]}